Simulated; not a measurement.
{"formula": "Cd2Ga3CrO8", "space_group": "R-3m", "property": "electric field gradients and quadrupole couplings", "method": {"name": "r²SCAN+U (U = 1 eV on Cr)", "program": "dft", "known_error": "In our tests on 74 crystals, none a known magnet or with a U, 83 quadrupole couplings lay typically 10% from the measured ones, but small ones can be far off, and in four salts with nearly degenerate d orbitals Fe's Mössbauer splittings were mostly 1.6 to 3 times too large."}, "notes": ["The gradients are for atoms at rest. Vzz is the tensor's principal value of largest size. A coupling is the size of eQVzz/h, for the isotope's tabulated quadrupole moment Q (Stone, IAEA, INDC(NDS)-0833, 2021). A site's number counts its element's sites in the structure's order.", "The gradients are those of the magnetic state, whose order, uneven filling of the orbitals or slight distortion can give a site a gradient or an asymmetry that the structure's symmetry forbids. Where it makes a site's atoms differ, the largest is given. An NQR line leaves out the hyperfine field of that order, which would split it.", "The remaining notes are on the crystal's structure and ground state.", "In our tests on oxides, the gap in r²SCAN with a U missed measured ones by 0.5 eV on average, and was about as often too wide as too narrow.", "r²SCAN+U can choose the wrong magnetic order, or give one to a crystal that really has none."], "caution": "Some of these results are doubtful; see the notes after them.", "values": {"sites": {"Cd": {"Vzz_1e21_V_per_m2": -0.63, "asymmetry": 0.0}, "Ga": {"Vzz_1e21_V_per_m2": -3.81, "asymmetry": 0.05, "Vzz_axis": "at 48° to its shortest bond (to O)", "isotope": "69Ga", "quadrupole_coupling_size_MHz": 15.8, "highest_NQR_line_MHz": 7.88}, "Cr": {"Vzz_1e21_V_per_m2": -2.19, "asymmetry": 0.0, "isotope": "53Cr", "quadrupole_coupling_size_MHz": 7.95, "highest_NQR_line_MHz": 3.97}, "O1": {"Vzz_1e21_V_per_m2": -0.76, "asymmetry": 0.0, "isotope": "17O", "quadrupole_coupling_size_MHz": 0.472, "highest_NQR_line_MHz": 0.141}, "O2": {"Vzz_1e21_V_per_m2": 0.58, "asymmetry": 0.94, "isotope": "17O", "quadrupole_coupling_size_MHz": 0.356, "highest_NQR_line_MHz": 0.095}}}, "structure": {"cell": {"a": 6.079, "c": 14.996}, "sites": [["Cd", "6c", 0, 0, 0.3744], ["Ga", "9d", 0.5, 0, 0.5], ["Cr", "3a", 0, 0, 0], ["O", "6c", 0, 0, 0.232], ["O", "18h", 0.1425, 0.8575, 0.0899]], "relaxed_in": "r²SCAN+U (U = 1 eV on Cr)", "starting_structure": "a calculated one, made by putting other elements into a structure from the Materials Project or the Crystallography Open Database and relaxing it with the learned potential PET-OMat"}, "ground_state": {"method": "r²SCAN+U", "program": "dft", "energy_above_hull_meV_per_atom": 0, "magnetic_order": "antiferromagnetic"}, "notes_on_the_results": {"notes": ["Among the atoms of Ga, Vzz lies along 3 different directions.", "By Löwdin's projections, Ga's p orbital along the axis of Vzz holds 0.44 electrons, and the two across it 0.44 each on average. These counts move charge from anions to cations, so they compare only between sites with like neighbours, and to about 0.03 electron. In our tests an imbalance of under 0.2 electron followed the gradient poorly.", "Where the asymmetry is near 1, Vzz's sign and axis say little."]}, "run_times": {"this_property": ["r²SCAN+U single point with electric field gradients (28 atoms, 108 k-points, spin-polarised): 12 s on 16 vCPUs (AMD EPYC).", "r²SCAN+U single point (28 atoms, 108 k-points, spin-polarised): 21 s on 16 vCPUs (Intel Xeon).", "Together these used 8.8 vCPU-minutes."]}}